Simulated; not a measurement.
{"formula": "CdGaAsS", "space_group": "R3m", "property": "orbital make-up of the electronic states", "method": {"name": "r²SCAN, with Löwdin's projections of the states", "program": "our DFT code", "known_error": "In our tests on 61 crystals, our DFT code and VASP agreed within 0.05 eV on a centre and 1 point on a share nine times in ten, but another choice of orbitals often changes a share by 10 to 60% of itself, and typically moves a centre by 0.1 eV, or by 0.3 for an early metal's d and 0.7 for a metal's p."}, "notes": ["Our DFT code projects the states on free atoms' orbitals, made orthogonal by Löwdin's method, and our own script averages over energy, so counts and shares are approximate.", "A shell's centre is the mean energy of the middle 80% of its filled states, over all its element's atoms, and its marks are the means around their 10% and 90% points. Its count includes its share of the bonds, so a formally empty shell has one too.", "In our tests against measurement (in arXiv:1505.05245 and arXiv:2007.11150), r²SCAN put the d states of Zn and Cd 1.6 to 3.2 eV too high.", "Energies are from the valence-band top, and states are counted down to −17 eV. A shell may have gaps between its marks, so its centre is a mean and needn't be a level. Weight in a distant band can pull a mark far out, and the centre too.", "The shares of the highest filled and the lowest empty state are means over any states that are degenerate with them. Those within 0.3 eV can differ, since a flatter band nearby can outweigh that state.", "The rest of the states lies in shells that aren't named, such as most elements' outer s, or in no orbital, as between the atoms. Most metals' empty p shells aren't projected on, so their neighbours' counts and shares take in part of that weight."], "caution": "Some of these results are doubtful; see the notes after them.", "structure": {"cell": {"a": 4.05, "c": 20.21}, "sites": [["Cd", "3a", 0, 0, 0], ["Ga", "3a", 0, 0, 0.4997], ["As", "3a", 0, 0, 0.8709], ["S", "3a", 0, 0, 0.3843]], "relaxed_in": "r²SCAN", "starting_structure": "a calculated one, made by putting other elements into a structure from the Materials Project or the Crystallography Open Database and relaxing it with the learned potential PET-OMat"}, "values": {"filled_shells": {"Cd 4d": {"electrons_per_atom": 10.0, "centre_eV": -8.33, "lower_mark_eV": -8.6, "upper_mark_eV": -7.9}, "Ga 4s": {"electrons_per_atom": 1.0, "centre_eV": -6.89, "lower_mark_eV": -12.2, "upper_mark_eV": -3.5}, "Ga 4p": {"electrons_per_atom": 1.8, "centre_eV": null, "lower_mark_eV": null, "upper_mark_eV": -1.2}, "As 4s": {"electrons_per_atom": 1.5, "centre_eV": -10.53, "lower_mark_eV": -11.7, "upper_mark_eV": -6.1}, "As 4p": {"electrons_per_atom": 3.9, "centre_eV": -2.34, "lower_mark_eV": -5.9, "upper_mark_eV": -0.8}, "S 3p": {"electrons_per_atom": 5.0, "centre_eV": -3.0, "lower_mark_eV": -6.0, "upper_mark_eV": -1.2}}, "shares_within_0.3_eV_of_the_valence_band_top_percent": {"As 4p": 68, "S 3p": 15, "Ga 4p": 14, "Cd 4d": 1, "the rest": 2}, "shares_within_0.3_eV_of_the_conduction_band_bottom_percent": {"Ga 4s": 29, "As 4s": 22, "As 4p": 6, "S 3p": 3, "Ga 4p": 2, "the rest": 36}, "shares_of_the_highest_filled_state_percent": {"As 4p": 69, "S 3p": 15, "Ga 4p": 13, "Cd 4d": 1, "the rest": 1}, "shares_of_the_lowest_empty_state_percent": {"Ga 4s": 34, "As 4s": 26, "Ga 4p": 1, "the rest": 38}}, "ground_state": {"method": "r²SCAN", "program": "our DFT code", "energy_above_hull_meV_per_atom": 12, "magnetic_order": "none"}, "notes_on_the_results": {"notes": ["Part of Ga 4p lies far down, among the s bands, which pull its lower mark down to −11.8 eV, and can pull its centre too, which comes out at −4.86 eV, so neither is given as a value.", "At the conduction-band bottom the band is so light that few k-points lie near it, so the shares within 0.3 eV of it may be off by 10 points.", "The remaining notes are on the crystal's structure and ground state.", "At its size, the gap in r²SCAN is typically 20 to 40% too narrow, by our tests, and can be under half the real one."]}, "run_times": {"this_property": ["Our DFT code, r²SCAN single point with density of states (4 atoms, 7×7×7 k-mesh, 16×16×16 k-mesh for the density of states): 24 s on 4 vCPUs (AMD EPYC)."]}}